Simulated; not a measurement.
{"formula": "PdC10N2H8I2Cl2", "space_group": "P-1", "property": "spin–orbit splittings at the band edges", "method": {"name": "r²SCAN with spin–orbit coupling", "program": "dft", "known_error": "In our tests on 11 semiconductors with no atom heavier than tellurium, r²SCAN's split-off energies were typically 5% under the measured ones (in Carrier and Wei, arXiv:cond-mat/0403409), while its gaps are usually too narrow, and its spin splittings have had only one test against measurement (Sakano et al., arXiv:1205.3005)."}, "notes": ["The bands, and so the gap, were made self-consistent with spin–orbit coupling, with no atom moved.", "The crystal has an inversion, which with time reversal keeps every level twofold, so no band's spins are split.", "Coordinates of k are in the reciprocal axes of the conventional cell.", "The remaining notes are on the crystal's structure and ground state.", "In a crystal of molecules, the gap in r²SCAN+rVV10 was typically 35 to 45% narrower than by G₀W₀ in our tests."], "values": {"r²SCAN_gap_without_the_coupling_eV": 2.24, "r²SCAN_gap_with_the_coupling_eV": 2.21, "valence_top_at": "zone-boundary point k = (0.5, −0.5, 0)", "conduction_bottom_at": "zone-boundary point k = (0.5, −0.5, 0)", "valence_spin_splitting_meV": 0, "valence_spin_splitting_coefficient_α_eV_Å": 0, "conduction_spin_splitting_meV": 0, "conduction_spin_splitting_coefficient_α_eV_Å": 0}, "structure": {"cell": {"a": 4.101, "b": 8.366, "c": 10.131, "alpha": 90.89, "beta": 97.14, "gamma": 102.23}, "sites": [["N", "2i", 0.0334, 0.1741, 0.8643], ["H", "2i", 0.0978, 0.5118, 0.6106], ["H", "2i", 0.1168, 0.4495, 0.1759], ["H", "2i", 0.1586, 0.6781, 0.0154], ["H", "2i", 0.2151, 0.0333, 0.7334], ["Pd", "1a", 0, 0, 0], ["C", "2i", 0.0375, 0.5616, 0.1983], ["C", "2i", 0.0598, 0.6857, 0.109], ["C", "2i", 0.0785, 0.4157, 0.6814], ["C", "2i", 0.1437, 0.1492, 0.748], ["C", "2i", 0.1648, 0.2682, 0.6536], ["I", "2i", 0.2975, 0.2214, 0.466], ["Cl", "2i", 0.4034, 0.1763, 0.1474]], "relaxed_in": "r²SCAN+rVV10", "starting_structure": "a measured one from the Crystallography Open Database"}, "ground_state": {"method": "r²SCAN+rVV10", "program": "dft", "energy_above_hull_meV_per_atom": 310, "magnetic_order": "none"}, "notes_on_the_results": {"notes": ["Without the coupling, neither edge is a threefold level that lies clear of the other bands, so no split-off energy is given."]}, "run_times": {"this_property": ["r²SCAN single point, 2 runs (25 atoms): 6 s (36 k-points) and 12 s (128 k-points) on 16 vCPUs (AMD EPYC).", "r²SCAN single point with band energies, 2 runs (25 atoms, 36 k-points): 9 s (bands at 24 k-points) and 18 s (bands at 104 k-points) on 16 vCPUs (AMD EPYC).", "r²SCAN+SOC single point with band energies (25 atoms, 36 k-points, with a search for the band edges over many further k-points): 32 s on 16 vCPUs (Intel Xeon).", "Together these used 21 vCPU-minutes."]}}